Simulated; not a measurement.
{"formula": "CeNiGe", "space_group": "P6_3/mmc", "property": "dielectric response", "method": {"name": "PBEsol+U (U = 4 eV on Ce and 6.2 eV on Ni) perturbation theory, at 0 K", "program": "dft", "known_error": "In our tests of PBEsol on magnetic insulators, nearly all with a U, the electronic permittivity was typically 17% above the measured one (17 crystals, whose mean errors ran from 5 to 40%), and the static one typically 15% off, mostly too high, and at worst by about 43% (19, many measured at room temperature)."}, "notes": ["The remaining notes are on the crystal's structure and ground state.", "r²SCAN leaves the 4f electron of trivalent Ce at the Fermi level, which can make an insulator a metal. A partly filled 4f shell has several states in r²SCAN, and a calculation can end in one that is up to 0.1 eV per atom above the lowest.", "In our tests on intermetallic compounds and pnictides of trivalent Ce, HSE06 closed so narrow a gap in about half, and widened it in most others. So the gap in r²SCAN can be too wide as well as too narrow, and the crystal may be a metal.", "r²SCAN can choose the wrong magnetic order, or give one to a crystal that really has none."], "caution": "The crystal's structure or ground state is in some doubt; see the notes after the results.", "structure": {"cell": {"a": 4.168, "c": 7.641}, "sites": [["Ce", "2a", 0, 0, 0], ["Ni", "2c", "1/3", "2/3", 0.25], ["Ge", "2d", "1/3", "2/3", 0.75]], "relaxed_in": "r²SCAN", "starting_structure": "a calculated one from the Materials Project"}, "values": {"static_permittivity": null, "electronic_permittivity": null, "ionic_permittivity": null, "refractive_index": null, "principal_refractive_indices": null, "birefringence": null, "reflectance_below_the_gap": null, "electronic_polarisability_Å3_per_formula_unit": null, "static_permittivity_tensor": null, "electronic_permittivity_tensor": null, "born_charges_e": null, "infrared_active_frequencies_cm-1": null, "permittivity_that_each_adds": null, "other_optical_frequencies_cm-1": null, "highest_polar_longitudinal_frequency_cm-1": null}, "ground_state": {"method": "r²SCAN", "program": "dft", "energy_above_hull_meV_per_atom": 0, "magnetic_order": "antiferromagnetic", "kind_of_order_is_decided_in_this_method": false}, "notes_on_the_results": {"notes": ["No permittivity is given. In r²SCAN the gap is under 0.3 eV, so the crystal was relaxed again in PBEsol+U, with a U of 4 eV on Ce and 6.2 eV on Ni. These results are for that crystal, and the structure that is given is the one from which it began. The new cell is 5.8% larger. In PBEsol+U the crystal has no gap, so it screens a steady field completely.", "The remaining notes are on the crystal's structure and ground state.", "The magnetic order is undecided, since the lowest states are too close to rank with confidence. Only some starts reach its moments, and DFT often gives such a metal moments that the real one lacks, so this one's may not be real."]}, "run_times": {"this_property": ["r²SCAN+U single point, 4 runs (12 atoms, spin-polarised): from 59 s (24 k-points, light settings) to 3.1 min (54 k-points) on 4 vCPUs (Intel Xeon), summing to 7.2 min.", "r²SCAN+U single point (12 atoms, 360 k-points, spin-polarised): 1.7 min on 16 vCPUs (AMD EPYC).", "r²SCAN+U search for the lowest filling of the orbitals, 2 runs (12 atoms, 12 k-points, spin-polarised, light settings): 2.1 min each on 4 vCPUs (Intel Xeon).", "r²SCAN+U relaxation, 3 runs (12 atoms, spin-polarised): from 3.1 min (168 k-points, 2 steps) to 6.3 min (168 k-points, 9 steps) on 16 vCPUs, summing to 15 min.", "PBEsol+U single point, 4 runs (12 atoms, spin-polarised): from 23 s (24 k-points, light settings) to 1.7 min (54 k-points) on 4 vCPUs (Intel Xeon), summing to 3.3 min.", "PBEsol+U single point (12 atoms, 360 k-points, spin-polarised): 5.2 min on 16 vCPUs (Intel Xeon).", "PBEsol+U search for the lowest filling of the orbitals, 2 runs (12 atoms, 12 k-points, spin-polarised, light settings): 54 s to 2.4 min each on 4 vCPUs (Intel Xeon).", "PBEsol+U relaxation, 3 runs (12 atoms, spin-polarised): from 45 s (168 k-points, 2 steps) to 25 min (360 k-points, 7 steps) on 16 vCPUs, summing to 30 min.", "PBEsol+U relaxation, with its SCF unconverged (12 atoms, 360 k-points, spin-polarised, 1 step): 6.0 min on 16 vCPUs (Intel Xeon).", "PBEsol+U single point with band energies (12 atoms, 360 k-points, bands at 186 k-points, spin-polarised): 64 s on 16 vCPUs (Intel Xeon).", "Together these used 17 vCPU-hours."]}}